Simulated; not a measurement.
{"formula": "K4Mn3F12", "space_group": "I4_1/amd", "property": "magnetocrystalline anisotropy and orbital moments", "method": {"name": "r²SCAN with spin–orbit coupling, in the projected form, by second variation, without the spins' canting", "program": "dft", "known_error": "Our tests hardly cover such a crystal, and so don't give its error. r²SCAN has no unique form for spins that can tilt. On 60 random magnets with small cells, in the DFT code but with older PAW data and coarser k-meshes, the spin–orbit part in its multicollinear form, which we trust less, differed from the projected form's by a median of 21%, and had the other sign for 6."}, "notes": ["The anisotropy is for 0 K, and includes the dipolar energy. We haven't tested the orbital moments against measurements.", "The remaining notes are on the crystal's structure and ground state.", "In our tests on five chlorides and bromides, the gap in r²SCAN with a U was up to 1.5 eV too narrow. We have tested no fluoride, whose gap may be several eV too narrow.", "r²SCAN+U can choose the wrong magnetic order, or give one to a crystal that really has none."], "caution": "Some of these results are doubtful; see the notes after them.", "values": {"anisotropy_constant_MJ_per_m3": -0.19, "anisotropy_energy_meV_per_magnetic_atom": -0.11, "easy_plane_at_right_angles_to": "c", "direction_is_clear_of_the_known_error": null, "orbital_moments_μB": {"spins along c": {"Mn1": 0.003, "Mn2": -0.005}, "spins along a": {"Mn1": -0.001, "Mn2": -0.012}}}, "structure": {"origin_choice": 2, "cell": {"a": 8.356, "c": 16.31}, "sites": [["K", "16f", 0.2756, 0, 0], ["Mn", "4a", 0, 0.75, 0.125], ["Mn", "8e", 0, 0.25, 0.1205], ["F", "8e", 0, 0.25, 0.0035], ["F", "8e", 0, 0.25, 0.2346], ["F", "16h", 0, 0.0025, 0.8789], ["F", "16h", 0, 0.0299, 0.6305]], "relaxed_in": "r²SCAN+U (U = 1.7 eV on Mn)", "starting_structure": "a measured one from the Crystallography Open Database"}, "ground_state": {"method": "r²SCAN+U", "program": "dft", "energy_above_hull_meV_per_atom": 0, "magnetic_order": "antiferromagnetic"}, "notes_on_the_results": {"notes": ["In the calculated order, spins are parallel out to 4.00 Å, and opposed in all of the Mn1–Mn2 pairs at 4.18 Å and in all of the Mn2–Mn2 pairs at 5.74 Å. An element's sites are numbered as they come in the structure. The real crystal's pattern can be another.", "These values may be far off, even in sign, since it is an insulator whose Mn has 4 of one spin's d orbitals, and none of the other's, over 80% full.", "Spin–orbit coupling is added to the collinear state by second variation. In r²SCAN the spin moments within atomic spheres are Mn1 ±4.12, Mn2 ±3.25, F1 ±0.04 μB. This calculation leaves out the U, so its moments and gap differ from the ground state's. Without spin–orbit coupling, and on a rough k-mesh, the gap is about 1.1 eV.", "The spins come out lying in the plane at right angles to c. Along c they cost 0.110 meV per magnetic atom more, so K = −0.186 MJ/m³. In our tests on insulators semilocal functionals have missed by as much as this K, so which direction is easiest is in some doubt.", "In meV per magnetic atom, the energy along a less that along c is made of −0.155 from spin–orbit coupling in second variation and +0.045 from the dipolar fields between the atoms (without a sample's shape). Half the change in each element's spin–orbit energy is K +0.000, Mn −0.171, F +0.014. That splits what two elements cause together equally between them, and would add up to the first part if second order were exact.", "Orbital moments are means over a site's atoms, projected on orthogonalised (Löwdin) atomic orbitals, in second variation, and positive where parallel to the atom's spin.", "The dipolar part is summed over the spin density of the run without spin–orbit coupling. It leaves out each atom's field on itself, taking an atom to be all the points that lie nearest to it. With touching spheres as the atoms, it would be +0.041 meV per magnetic atom, in place of +0.045.", "In its projected form, r²SCAN sees the spin density only along the direction that is being tested, so a tilt of the spins away from that direction has no exchange field. Symmetry lets the spins cant when they lie along some of these directions. The projected form leaves out the energy of that canting, which can exceed the whole anisotropy, and reverse its sign. Second variation in the multicollinear form, which includes canting but can also give an ion a false anisotropy, above all one of spin ½, would make the whole energy along a less that along c −0.116 meV per magnetic atom, in place of −0.110.", "The finest k-mesh has 128 points, with a smearing of 0.05 eV. The directions are compared by their free energies at that smearing. The PAW data and the cutoff, of 627 eV, are the defaults of the DFT code."]}, "run_times": {"this_property": ["r²SCAN single point (38 atoms, 16 k-points, spin-polarised): 21 s on 8 vCPUs (Intel Xeon).", "NumPy and SciPy, dipolar sum over the spin density: 39 s on 8 vCPUs (Intel Xeon).", "r²SCAN single point with force-theorem magnetic anisotropy, continued from the converged state, 3 runs (38 atoms, 16 k-points, spin-polarised): from 92 s to 5.3 min (128-point k-mesh for the non-self-consistent bands) on 8 vCPUs (Intel Xeon), summing to 10 min.", "Together these used 90 vCPU-minutes."]}}